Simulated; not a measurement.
{"film": "amorphous In–Ge oxide (In:Ge = 5:1)", "defect": "one added H", "series": "Added H atoms in amorphous In–Ge oxide (In:Ge = 5:1), from site to site", "method": "Plane-wave PAW DFT in our DFT code, at the one k-point (¼, ¼, ¼) and at the film's own fixed lattice. r²SCAN found the structures, with the middle of a smooth cutoff at 330 eV in the searches and then at 540 eV. HSE06, DD-PBE0 and HISS are single points at those structures, at 510 eV. DD-PBE0 has 1/ε∞ = 0.26 of exact exchange, by the film's calculated ε∞, and HISS is a double range-separated hybrid. An even number of electrons was relaxed without spin, and then tested for a lower magnetic state in r²SCAN, but in the hybrids only at saddles with a narrow gap. \"HSE06, relaxed\" is no single point, but has each structure converged again in HSE06. At each charge DFT relaxed starting structures about the site, and for a full shell that stayed there a learned potential proposed more. The lowest form at the site was taken, which needn't be the lowest in the cell. Where hops were searched, it then settled, step by step, into any lower minimum that it reaches with its electrons kept, either over less than 0.2 eV or, if that minimum is no hop away, by a way no higher than its lowest hop. Values are for the settled form unless they say otherwise. H was searched throughout one sphere, of radius 3.5 Å about an O, so its forms lie at different places. At +1 it's a hydroxyl. At −1 it was searched as H⁻ on metal, and separately as a hydroxyl beside two electrons that metals trap within 4.2 Å of the H, and a level takes the lower of those in each method unless it says otherwise. That second search mostly began by drawing two metals together as the O between them made way, or by making room for a lone pair on any Sn, Sb or Ge. It had no learned potential, hops or settling, so how fast its form arises is unknown, and charge 0 wasn't started from it. A hop moves an O or H by over 1.5 Å to another site, or changes what an H is bonded to. It keeps any trapped electrons at every minimum and saddle on its way, and in r²SCAN has a barrier back of at least 0.15 eV. Its barrier is r²SCAN's highest saddle over the start, with no zero-point energy or correction for images. Where it has several, those within 0.1 eV of that one were tested too, and some lower ones, as where its prefactor is large. Its rate adds the waiting time over any of them that lengthens the wait by a quarter or more in some method. An untested one may still be the slowest. A rate is along that one way, and counts no time in any minimum but the start. A hop's end may fall further. A single hop may be undone, so these aren't the activation energies of diffusion. Climbing-image nudged elastic bands (NEBs) ran towards the likeliest neighbouring minima. A saddle was sought at each hump, and any that converged was relaxed down both sides, until saddles, or NEBs with no hump, joined the two ends, or a few rounds had run. The lowest hops found are given, with each sort of end in turn. Rates are from harmonic transition-state theory with quantum modes and no thermal expansion, times Skodje and Truhlar's tunnelling factor for a parabolic barrier. A prefactor is one saddle's rate divided by exp(−barrier/kT), so it includes the zero-point energy, which the barrier leaves out. Every method's rate has r²SCAN's prefactor, in which any other mode within 15 cm⁻¹ of zero counts as 15. The modes are the whole cell's, at the lower cutoff. Structures and charges are r²SCAN's. A metal counts as bonded to O and to H within 2.65 and 2.45 Å for In and 2.35 and 2.1 Å for Ge. A bond to O is broken or made if it passes that by 0.15 Å on both sides. Coordinates are in Å from the O, the vacant site, the H or the middle of two H.", "film's_making": "The film is modelled by 6 cubic and periodic cells of 155 atoms, with no surface and no hydrogen of their own. They're fully oxidised (In at +3, Ge at +4), so no cation dopes them, and they have no carriers. A learned potential cooled each from a melt, at 30 K/ps from 1,900 to 700 K, at no pressure. Its cations began mixed at random, and cells so small can't show whether they would separate. 1 more of this film's cells was dropped for beginning to crystallise. r²SCAN relaxed the cells to zero pressure, though a cube keeps a shear stress, mostly of 1 to 2 GPa, and aged them: it put a vacancy (neutral, and +2) or a proton at each O, or a hydride beside each metal atom, relaxed, undid that and relaxed again, and kept forms that were over 0.04 eV lower with no O–O or metal–metal bond. A wider search can still find lower ones. A sputtered or ALD film isn't made so, and its structure may differ.", "known_errors": "A random sample of defects was repeated, across some tens of amorphous oxides of In or Sn with various other cations. At the same structures, 55 r²SCAN barriers differed in VASP by 0.04 eV (root mean square; 5% of their mean). Against the RPA at the same structures, 227 barriers differed by 14% of their mean in r²SCAN, 8% in HSE06, 7% in DD-PBE0 and 18% in HISS (root mean squares). On average r²SCAN's were 7% lower, and HISS's 7% higher. The following tests are of the same methods in amorphous In–Ga–Zn oxides, and not in this film. At 34 sites r²SCAN's search was repeated with twice the effort and another seed. Of their 50 lowest barriers, 37 stayed within 0.05 eV. The rest moved by a median of 24%, and three several-fold, mostly as the defect began in another form. At the full cutoff and with opposite finite differences, 12 hops' r²SCAN prefactors moved by 0.08 of a decade (root mean square; 20%), but the harmonic approximation itself wasn't tested. Converged again in cells eight times as large, in r²SCAN at the lower cutoff, 61 barriers moved by 0.10 eV (root mean square; 12% of their mean), and most where the defect rearranges the film widely. Nine more had saddles whose filled level lay over r²SCAN's conduction edge or within 0.3 eV of it, and at least four of those ionised. Even with their electrons kept at the defect, the nine fell by 25% on average (17% in HSE06 at those structures), and two by over 75%. ", "lab_check": "Nothing that this method gives for defects in this film has been checked against measurements. Against six measured amorphous oxides with Sn or Mg, HSE06's gaps were on average 31% too narrow, and HISS's and DD-PBE0's 12 and 15% off (root mean squares). What follows is of the same method in oxides of In, Ga and Zn alone. We found no measurement of single hops in a film, or of H⁻'s, so only H⁺'s long-range diffusion was tested. For H⁺ in crystalline In₂O₃, HSE06's diffusivity at 450 °C was 6 times the measured one, within our bar of 30 times, but its activation energy was 44% (0.21 eV) too high, which misses our bar of 25%. In amorphous InGaZnO₄, HSE06's diffusivity (a geometric mean of eight cells) was off from four measured ones by a factor of 12 (from the logarithms' root mean square), within the bar of 30, being about 12 times too low at 100 °C and 19 times too high at 400. Its activation energy was 54% (0.44 eV) over the slope through those four, which misses the bar of 25%, and the other methods' were 46 to 68% over. The search was widened after the first comparison, in which HSE06 had a factor of 14 and 61%. The four are from one study, by way of a later paper's figure, of films rich in H whose ratio we took to be 1:1:1, and don't lie on one line: deuterium's slope up to 200 °C is 0.89 eV, and H's from 300 °C is 1.29. In crystalline ZnO, where we set no bar as measured slopes disagree, HSE06's diffusivity at 300 °C was about 85 times two measured ones, which traps may lower. Models of films' anneals and transistors' drift that were built on like calculations have missed their tests against measurements.", "cell": {"atoms": "In50 Ge10 O95", "side_Å": 12.77, "film's_density_g/cm³": 6.45}, "site": "cell 5, site 71, an O that was chosen at random, apart from its cell's others", "charges": [{"charge": "+1", "start": {"hydrogen_is": "a hydroxyl", "hydrogen": [{"nearest_O_Å": 0.965, "next_O_Å": 2.56, "between_those_O_Å": 2.89, "nearest_O's_metals": "In at 2.16 Å (6 O), In at 2.16 Å (6 O), In at 2.45 Å (6 O)", "Bader_charge_e": 0.58}]}, "search": "14 relaxations at neighbouring places, 21 NEBs and 26 saddles", "hops": [{"hop": "the proton moves to another O", "saddles_on_the_way": 2, "H_moves_Å": [3.12], "film's_change": {"furthest_move": "In by 0.51 Å", "move_over_0.5_Å": "1 In", "bonds_broken": "1 In–O", "bonds_made": "1 In–O"}, "saddle": {"its_unstable_mode_moves_most": "H", "hydrogen": [{"nearest_O_Å": 1.183, "next_O_Å": 1.26, "between_those_O_Å": 2.41, "nearest_O's_metals": "In at 2.12 Å (6 O), In at 2.38 Å (6 O), In at 2.42 Å (6 O)", "Bader_charge_e": 0.6}], "atoms_within_3.5_Å_of_the_moving_H_xyz": "H 0.00 0.00 0.00; O -0.62 0.65 0.76; O 0.98 -0.51 -0.61; In 1.66 0.20 1.43; In -1.73 1.49 -0.84; O 0.15 1.90 -1.93; O -2.65 -0.48 -1.09; In 2.07 0.75 -1.93; In 1.42 -2.57 -0.50; O 2.49 1.68 0.18; O -0.66 -2.94 -0.34; In -2.33 -2.13 0.56; O 2.48 -1.74 1.22; In 1.03 3.12 -0.26; In -0.81 1.83 2.82; O 0.70 0.35 3.37", "imaginary_wavenumber_cm⁻¹": 895}, "end": {"hydrogen_is": "a hydroxyl", "hydrogen": [{"nearest_O_Å": 0.981, "next_O_Å": 1.92, "between_those_O_Å": 2.88, "nearest_O's_metals": "In at 2.16 Å (5 O), In at 2.26 Å (6 O), In at 2.38 Å (6 O)", "Bader_charge_e": 0.6}]}, "end_over_the_start_eV": {"r²SCAN": 0.28, "HSE06": 0.28, "DD-PBE0": 0.28, "HISS": 0.33, "HSE06, relaxed": 0.27}, "barrier_eV": {"r²SCAN": 0.7, "HSE06": 0.76, "DD-PBE0": 0.77, "HISS": 0.9, "HSE06, relaxed": 0.76}, "barrier's_range_across_methods": {"eV": 0.19, "percent_of_their_mean": 25}, "zero-point_change_eV": -0.15, "other_saddles_that_slow_it": [{"over_r²SCAN's_highest_eV": {"r²SCAN": -0.06, "HSE06": -0.11, "DD-PBE0": -0.12, "HISS": -0.19}, "imaginary_wavenumber_cm⁻¹": 301, "zero-point_change_eV": -0.03, "prefactor_THz": {"100 °C": 11.0, "250 °C": 9.5, "400 °C": 9.0}}], "rates": {"100 °C": {"prefactor_THz": 880.0, "log10_of_the_rate_per_second": {"r²SCAN": 4.3, "HSE06": 4.2, "DD-PBE0": 4.1, "HISS": 2.8, "HSE06, relaxed": 4.2}, "range_in_decades": 1.6, "H's_rate_over_D's": 1.5}, "250 °C": {"prefactor_THz": 290.0, "log10_of_the_rate_per_second": {"r²SCAN": 6.8, "HSE06": 6.6, "DD-PBE0": 6.6, "HISS": 5.7, "HSE06, relaxed": 6.6}, "range_in_decades": 1.1, "H's_rate_over_D's": 1.5}, "400 °C": {"prefactor_THz": 160.0, "log10_of_the_rate_per_second": {"r²SCAN": 8.1, "HSE06": 8.0, "DD-PBE0": 7.9, "HISS": 7.3, "HSE06, relaxed": 8.0}, "range_in_decades": 0.8, "H's_rate_over_D's": 1.5}}, "notes": ["Its rates, and H's over D's (in r²SCAN), count the other saddle given too, while the barrier and the prefactor beside them are those of r²SCAN's highest alone. A height over it is from single points at both saddles, as the search left them, with spin tested only at a narrow gap. Relaxed HSE06 takes HSE06's."]}, {"hop": "the proton moves to another O", "saddles_on_the_way": 1, "H_moves_Å": [1.49], "film's_change": {"furthest_move": "O by 0.75 Å", "move_over_0.5_Å": "1 O", "bonds_broken": "1 In–O"}, "saddle": {"its_unstable_mode_moves_most": "H", "hydrogen": [{"nearest_O_Å": 1.112, "next_O_Å": 1.48, "between_those_O_Å": 2.59, "nearest_O's_metals": "Ge at 1.78 Å (4 O), In at 2.24 Å (5 O)", "Bader_charge_e": 0.63}], "atoms_within_3.5_Å_of_the_moving_H_xyz": "H 0.00 0.00 0.00; O -0.74 -0.40 -0.73; O 1.05 0.42 0.95; Ge -2.45 -0.34 -0.25; O -0.39 -1.95 1.58; In -0.44 -2.61 -0.58; In 1.78 -1.51 1.45; O 1.55 -2.25 -0.50; O 2.17 0.64 -1.77; O -2.54 0.79 1.12; In 2.32 1.85 0.01; O 0.47 3.05 0.04; In -1.32 2.60 1.18; O -2.91 -1.80 0.59; In -2.07 -1.10 2.59", "imaginary_wavenumber_cm⁻¹": 391}, "end": {"hydrogen_is": "a hydroxyl", "hydrogen": [{"nearest_O_Å": 0.984, "next_O_Å": 2.27, "between_those_O_Å": 3.24, "nearest_O's_metals": "Ge at 1.80 Å (4 O), In at 2.28 Å (5 O)", "Bader_charge_e": 0.63}]}, "end_over_the_start_eV": {"r²SCAN": 0.82, "HSE06": 0.77, "DD-PBE0": 0.77, "HISS": 0.78, "HSE06, relaxed": 0.71}, "barrier_eV": {"r²SCAN": 0.99, "HSE06": 0.96, "DD-PBE0": 0.97, "HISS": 1.05, "HSE06, relaxed": 0.96}, "barrier's_range_across_methods": {"eV": 0.1, "percent_of_their_mean": 10}, "zero-point_change_eV": -0.07, "rates": {"100 °C": {"prefactor_THz": 5.5, "log10_of_the_rate_per_second": {"r²SCAN": -0.6, "HSE06": -0.3, "DD-PBE0": -0.4, "HISS": -1.5, "HSE06, relaxed": -0.2}, "range_in_decades": 1.3, "H's_rate_over_D's": 2.6}, "250 °C": {"prefactor_THz": 2.4, "log10_of_the_rate_per_second": {"r²SCAN": 2.9, "HSE06": 3.1, "DD-PBE0": 3.0, "HISS": 2.3, "HSE06, relaxed": 3.2}, "range_in_decades": 0.9, "H's_rate_over_D's": 2.1}, "400 °C": {"prefactor_THz": 1.5, "log10_of_the_rate_per_second": {"r²SCAN": 4.8, "HSE06": 5.0, "DD-PBE0": 4.9, "HISS": 4.3, "HSE06, relaxed": 5.0}, "range_in_decades": 0.7, "H's_rate_over_D's": 1.8}}}, {"hop": "the proton moves to another O", "saddles_on_the_way": 1, "H_moves_Å": [1.95], "film's_change": {"furthest_move": "In by 0.63 Å", "move_over_0.5_Å": "1 In and 1 O", "bonds_broken": "2 In–O", "bonds_made": "2 In–O"}, "saddle": {"its_unstable_mode_moves_most": "H", "hydrogen": [{"nearest_O_Å": 1.173, "next_O_Å": 1.33, "between_those_O_Å": 2.42, "nearest_O's_metals": "In at 2.07 Å (6 O), In at 2.10 Å (5 O), In at 2.26 Å (6 O)", "Bader_charge_e": 0.6}], "atoms_within_3.5_Å_of_the_moving_H_xyz": "H 0.00 0.00 0.00; O 0.17 -1.04 -0.52; O 0.24 0.83 1.02; In 0.63 -1.15 1.69; O 1.15 1.27 -1.74; In 2.01 -0.74 -1.42; O -1.57 -1.44 1.49; In 1.29 2.39 0.06; In -1.64 -2.08 -0.72; O -2.58 -0.35 -1.54; O 2.74 -1.46 0.95; O 3.19 1.39 0.32", "imaginary_wavenumber_cm⁻¹": 1065}, "end": {"hydrogen_is": "a hydroxyl", "hydrogen": [{"nearest_O_Å": 0.979, "next_O_Å": 2.08, "between_those_O_Å": 2.7, "nearest_O's_metals": "In at 2.14 Å (5 O), In at 2.15 Å (7 O), In at 2.34 Å (6 O)", "Bader_charge_e": 0.61}]}, "end_over_the_start_eV": {"r²SCAN": 0.74, "HSE06": 0.73, "DD-PBE0": 0.74, "HISS": 0.81, "HSE06, relaxed": 0.72}, "barrier_eV": {"r²SCAN": 1.09, "HSE06": 1.12, "DD-PBE0": 1.13, "HISS": 1.27, "HSE06, relaxed": 1.11}, "barrier's_range_across_methods": {"eV": 0.18, "percent_of_their_mean": 16}, "zero-point_change_eV": -0.11, "rates": {"100 °C": {"prefactor_THz": 200.0, "log10_of_the_rate_per_second": {"r²SCAN": -0.4, "HSE06": -0.8, "DD-PBE0": -1.0, "HISS": -2.9, "HSE06, relaxed": -0.7}, "range_in_decades": 2.4, "H's_rate_over_D's": 5.1}, "250 °C": {"prefactor_THz": 50.0, "log10_of_the_rate_per_second": {"r²SCAN": 3.2, "HSE06": 2.9, "DD-PBE0": 2.8, "HISS": 1.5, "HSE06, relaxed": 3.0}, "range_in_decades": 1.7, "H's_rate_over_D's": 3.1}, "400 °C": {"prefactor_THz": 25.0, "log10_of_the_rate_per_second": {"r²SCAN": 5.2, "HSE06": 5.0, "DD-PBE0": 4.9, "HISS": 3.9, "HSE06, relaxed": 5.1}, "range_in_decades": 1.4, "H's_rate_over_D's": 2.5}}}]}, {"charge": "−1", "start": {"hydrogen_is": "H on metal", "hydrogen": [{"nearest_O_Å": 2.4, "its_metals": "Ge at 1.53 Å (4 O)", "Bader_charge_e": -0.31}]}, "search": "22 relaxations at neighbouring places, 13 NEBs and 18 saddles", "ionising": "It can give electrons to the conduction band, as it becomes a hydroxyl. In r²SCAN the lowest such way found has its top 0.70 eV over the start. That is only an upper bound, and has no rate, since the band lies well over its true edge at this k-point. That way is lower than any hop that was found at this charge, so in r²SCAN it would probably ionise first.", "hops": [{"hop": "from H on metal to a hydroxyl", "saddles_on_the_way": 2, "H_moves_Å": [3.15], "film's_change": {"furthest_move": "O by 1.31 Å", "move_over_0.5_Å": "2 O and 4 In", "bonds_broken": "2 In–O and 1 Ge–O", "bonds_made": "5 In–O"}, "saddle": {"its_unstable_mode_moves_most": "H", "hydrogen": [{"nearest_O_Å": 1.501, "its_metals": "Ge at 1.64 Å (3 O), In at 2.28 Å (5 O)", "Bader_charge_e": 0.02}], "atoms_within_3.5_Å_of_the_moving_H_xyz": "H 0.00 0.00 0.00; O 0.29 -0.63 -1.33; Ge -1.18 0.27 1.12; In 1.01 -2.04 0.12; In -1.40 0.36 -2.14; O -2.49 0.70 -0.02; O -0.86 2.29 -1.47; O -1.86 -0.98 2.16; O -0.77 -2.96 -0.22; O 2.67 -1.23 0.88; O -1.27 1.52 2.49; O 0.80 -0.97 3.14", "imaginary_wavenumber_cm⁻¹": 916}, "end": {"hydrogen_is": "a hydroxyl", "hydrogen": [{"nearest_O_Å": 0.997, "next_O_Å": 1.6, "between_those_O_Å": 2.58, "nearest_O's_metals": "In at 2.19 Å (6 O), In at 2.28 Å (6 O), In at 2.28 Å (5 O)", "Bader_charge_e": 0.62}], "trapped_electrons": {"of_the_highest_filled_level": "Ge with 3 O has 25% (and gains 0.91 e), In with 5 O has 8% (and gains 0.21 e)", "closest_of_those_metals": "Ge–In at 2.59 Å, against 3.08 in the perfect film"}}, "end_over_the_start_eV": {"r²SCAN": -1.13, "HSE06": -1.13, "DD-PBE0": -1.12, "HISS": -1.03, "HSE06, relaxed": -1.13}, "barrier_eV": {"r²SCAN": 0.74, "HSE06": 0.87, "DD-PBE0": 0.89, "HISS": 1.04, "HSE06, relaxed": 0.87}, "barrier's_range_across_methods": {"eV": 0.3, "percent_of_their_mean": 34}, "zero-point_change_eV": -0.09, "rates": {"100 °C": {"prefactor_THz": 140.0, "log10_of_the_rate_per_second": {"r²SCAN": 4.1, "HSE06": 2.3, "DD-PBE0": 2.1, "HISS": 0.0, "HSE06, relaxed": 2.4}, "range_in_decades": 4.1, "H's_rate_over_D's": 2.6}, "250 °C": {"prefactor_THz": 62.0, "log10_of_the_rate_per_second": {"r²SCAN": 6.6, "HSE06": 5.4, "DD-PBE0": 5.2, "HISS": 3.7, "HSE06, relaxed": 5.4}, "range_in_decades": 2.9, "H's_rate_over_D's": 1.9}, "400 °C": {"prefactor_THz": 43.0, "log10_of_the_rate_per_second": {"r²SCAN": 8.1, "HSE06": 7.1, "DD-PBE0": 7.0, "HISS": 5.8, "HSE06, relaxed": 7.1}, "range_in_decades": 2.3, "H's_rate_over_D's": 1.7}}}, {"hop": "H moves among the metals", "saddles_on_the_way": 1, "H_moves_Å": [1.51], "film's_change": {"furthest_move": "O by 1.48 Å", "move_over_0.5_Å": "12 O, 6 In and 1 Ge", "bonds_broken": "7 In–O", "bonds_made": "11 In–O"}, "saddle": {"its_unstable_mode_moves_most": "O", "hydrogen": [{"nearest_O_Å": 2.439, "its_metals": "In at 1.78 Å (4 O)", "Bader_charge_e": -0.39}], "moving_O's_metals": "In at 2.06 Å (6 O), In at 2.06 Å (6 O), In at 2.15 Å (6 O)", "atoms_within_3.5_Å_of_the_moving_O_xyz": "O 0.00 0.00 0.00; In 0.71 1.47 -1.25; In -0.15 -2.04 0.29; In -0.10 0.75 2.01; O 0.30 -1.28 2.23; O 0.91 2.40 0.89; H -2.33 0.13 -1.42; O 2.66 0.56 -0.97; O 0.36 0.17 -2.95; O -2.10 1.39 1.63; In -2.74 1.49 -0.36; O -1.15 2.65 -1.24; O -0.41 -2.61 -1.75; O 2.06 -2.46 -0.41; In 3.20 -0.83 0.47; O -2.33 -2.41 0.24; In 1.19 -1.83 -2.70", "imaginary_wavenumber_cm⁻¹": 57}, "end": {"hydrogen_is": "H on metal", "hydrogen": [{"nearest_O_Å": 2.584, "its_metals": "In at 1.78 Å (4 O), In at 2.36 Å (6 O)", "Bader_charge_e": -0.42}]}, "end_over_the_start_eV": {"r²SCAN": 0.16, "HSE06": 0.2, "DD-PBE0": 0.2, "HISS": 0.25, "HSE06, relaxed": 0.19}, "barrier_eV": {"r²SCAN": 0.9, "HSE06": 0.88, "DD-PBE0": 0.88, "HISS": 0.94, "HSE06, relaxed": 0.85}, "barrier's_range_across_methods": {"eV": 0.09, "percent_of_their_mean": 11}, "zero-point_change_eV": -0.05, "rates": {"100 °C": {"prefactor_THz": 52.0, "log10_of_the_rate_per_second": {"r²SCAN": 1.6, "HSE06": 1.8, "DD-PBE0": 1.8, "HISS": 1.0, "HSE06, relaxed": 2.2}, "range_in_decades": 1.3, "H's_rate_over_D's": 1.4}, "250 °C": {"prefactor_THz": 39.0, "log10_of_the_rate_per_second": {"r²SCAN": 4.9, "HSE06": 5.1, "DD-PBE0": 5.1, "HISS": 4.5, "HSE06, relaxed": 5.4}, "range_in_decades": 0.9, "H's_rate_over_D's": 1.2}, "400 °C": {"prefactor_THz": 33.0, "log10_of_the_rate_per_second": {"r²SCAN": 6.8, "HSE06": 6.9, "DD-PBE0": 6.9, "HISS": 6.5, "HSE06, relaxed": 7.2}, "range_in_decades": 0.7, "H's_rate_over_D's": 1.2}}}]}], "note_on_the_runs": "A run of rough relaxations has up to four, with the time of all and the steps of the longest.", "run_times": ["rough r²SCAN relaxations of a search, in our DFT code, 10 runs (156 atoms): 196 to 958 s each on 4 vCPUs (AMD EPYC, AMD EPYC 9755, Intel Xeon).", "rough r²SCAN bands, with their saddles and descents, in our DFT code, 34 runs (156 atoms): 177 to 6,580 s each on 4 vCPUs (AMD EPYC, AMD EPYC 9755, Intel Xeon).", "r²SCAN saddle search and single point, in our DFT code, 6 runs (156 atoms): 177 to 310 s each on 8 vCPUs (AMD EPYC, AMD EPYC 9755, Intel Xeon).", "single points in HSE06, DD-PBE0, HISS, with the search for lower states, in our DFT code, 10 runs (156 atoms): 36 to 54 s each on one H100.", "HSE06 saddle search and single point, in our DFT code, 5 runs (156 atoms): 28 to 34 s each on one H100.", "r²SCAN relaxation and single point, in our DFT code, 5 runs (156 atoms): 224 to 520 s each on 8 vCPUs (AMD EPYC, AMD EPYC 9755, Intel Xeon).", "HSE06 relaxation and single point, in our DFT code, 5 runs (156 atoms): 22 to 31 s each on one H100.", "the whole cell's rough r²SCAN force constants, by finite differences, in our DFT code, 8 runs (156 atoms): 147 to 201 s each on one H100.", "single points in r²SCAN, HSE06, DD-PBE0, HISS, with the search for lower states, in our DFT code, 2 runs (156 atoms): 56 to 63 s each on one H100."]}